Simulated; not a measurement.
{"formula": "Sc2GaGe2", "space_group": "Immm", "property": "Bader charges", "method": {"name": "r²SCAN, with Bader's analysis of the density", "program": "our DFT code", "known_error": "In our tests on over 100 crystals, our DFT code's and VASP's mean charges of an element differed by 0.01 e in the median, and by about 0.3 e at most, in perchlorates, where our DFT code's match a calculation with all the electrons."}, "notes": ["A Bader charge is not an oxidation state: in a salt it's usually smaller, and in an alloy it also counts how the atoms share the space.", "Our own script averages the atoms' charges, and gives any maximum of the density on a bond between two like atoms of a non-metal or metalloid to those atoms.", "Electrons between the atoms, as in an electride, count as an atom's unless the density has a maximum there."], "structure": {"cell": {"a": 3.892, "b": 5.958, "c": 8.01}, "sites": [["Sc", "4i", 0, 0, 0.2835], ["Ga", "2b", 0, 0.5, 0.5], ["Ge", "4g", 0, 0.2911, 0]], "relaxed_in": "r²SCAN", "starting_structure": "a calculated one from the Alexandria database"}, "values": {"mean_charges_e": {"Sc": 1.5, "Ga": -0.4, "Ge": -1.3}, "mean_basin_volumes_Å3": {"Sc": 12.0, "Ga": 20.1, "Ge": 24.4}}, "ground_state": {"method": "r²SCAN", "program": "our DFT code", "energy_above_hull_meV_per_atom": 43, "magnetic_order": "none"}, "run_times": {"this_property": ["Our DFT code, r²SCAN single point with Bader charges (5 atoms, 1,080 k-points): 18 s on 4 vCPUs (AMD EPYC)."]}}